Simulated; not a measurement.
{"material": "amorphous SiO₂/largely crystalline HfO₂ with an oxide layer of 75% V and 25% Nb", "family": "dipole layers between amorphous silica and largely crystalline hafnia", "design": {"dopant": "V", "codopant": "Nb", "share": 25}, "added_cations_1e14_per_cm2": {"Nb": 1.81, "V": 5.44}, "method": "Learned potentials made this structure. NEP89 quenched the two films, and PET-MAD relaxed them, and then, with every mass set to 25 u, melted the middle of the stack at 5000 K, held it at 3200 K for 4.5 ps, cooled it to 1400 K in 9 ps and then to 100 K, and relaxed it. r²SCAN at 500 eV (PAW, Γ point, dipole correction) then relaxed it for up to 12 steps, towards 0.12 eV/Å. Atoms tagged 0 stayed where the potentials put them, and those tagged 2 moved as one body. The undoped stacks' and crystalline oxides' values were calculated beforehand in the DFT code, with the same PAW files. A threshold shift is the vacuum step of a blank, which is the same stack with a layer of HfO₂, less this stack's.", "check_against_measurements": "This method missed its check: for six elements, differences between mean shifts were 0.32 V off, where 0.25 was allowed and predicting no change gives 0.44. That supports a large change's direction, and not its size. The other quantities are unchecked. No measured shift was compared for Nb. No measured shift was compared for V.", "limits": "There is no silicon channel, gate metal or fixed charge, and the layer was put at the interface by hand. The potentials have no explicit long-range electrostatics. PET-MAD's energies favour large dipoles more than r²SCAN's do, so it probably exaggerates differences between layers. The slab's free faces can set its gap. The melt's height is fixed by an assumed volume for each oxide, which the added thickness mostly repeats.", "note": "This is one small glass. Its step scatters from glass to glass by 0.6 to 1.2 V, depending on the layer, so only the mean of many is a prediction. A state's shares are as the DFT code divides it among the atoms, and another division would give other shares.", "zero_of_the_shifts": "The blank only adds HfO₂ to HfO₂, which should shift nothing, yet its vacuum step lies 0.26 ± 0.05 V from that of the stack with no layer, for an unknown cause. So the zero of these shifts is unsure by about that much, and those from the blank were mostly more negative than the measured ones.", "threshold_shift_of_all_cells_V": {"mean": -0.271, "standard_error": 0.072, "cells": 125, "mean_from_the_stack_with_no_layer": -0.012}, "r2SCAN": {"vacuum_step_hafnia_less_silica_eV": -0.963, "slab_gap_eV": 1.888, "highest_filled_state_shares": {"O": 0.95, "Si": 0.0, "Hf": 0.05, "Nb": 0.0, "V": 0.0}, "lowest_empty_state_shares": {"O": 0.23, "Si": 0.02, "Hf": 0.0, "Nb": 0.0, "V": 0.74}, "threshold_shift_V": -0.66, "largest_force_left_eV_per_angstrom": 0.099, "dopants": {"Nb": {"effective_coordination_number": 4.79, "oxygen_bond_angstrom": 1.92, "share_of_its_oxygens_on_Si": 0.2, "share_of_its_oxygens_on_Hf": 0.6}, "V": {"effective_coordination_number": 4.07, "oxygen_bond_angstrom": 1.733, "share_of_its_oxygens_on_Si": 0.28, "share_of_its_oxygens_on_Hf": 0.56}}, "Si_O_Si_bridges": 43, "oxygens_on_one_Si": 10, "O_O_bonds": 0}, "structure_from_the_learned_potentials": {"cell_angstrom": [10.5, 10.5, 30.0], "elements": "O Si O Si O O O Si Si Si Si O O O O O O O Si O O O O O O O O Si Si O O O Si Si Si Si O O O O O Si O Si Si O O Si O O O Si Si Si O O Si O O O O O O O O O O Si Si O O Si O O O O Hf O Hf O Hf O O O O O O O Hf O O O O Hf O Hf Hf Hf Hf Hf O O O O O O O O Hf Hf O O O O O O O O Hf Hf O O Hf O Hf O O Hf O Hf O Hf O O Hf O Hf O Hf Hf O Hf O O O O O O Nb O O V V Nb O O O O O V V O O V V O O O O O O O", "tags": "1110001101110111100011001101110100101100111100011110000000010000010000011221121111111212211212212211222212111121112221121222222221121121221211221111111111111111111111111111", "positions_angstrom": [[6.648, 6.998, 14.118], [4.151, 2.87, 11.847], [6.124, 2.906, 9.157], [8.991, 2.382, 6.452], [5.299, 9.043, 7.352], [9.316, 6.219, 5.366], [1.755, 0.678, 13.247], [8.757, 2.444, 11.776], [4.609, 7.704, 7.934], [2.345, 5.158, 11.446], [6.302, 5.92, 15.307], [1.643, 0.258, 10.628], [9.418, 9.768, 7.714], [9.098, 4.052, 11.758], [7.123, 5.269, 9.844], [3.15, 6.576, 11.442], [4.512, 5.043, 9.538], [3.86, 3.095, 8.24], [1.38, 1.75, 6.811], [6.755, 5.609, 5.359], [3.112, 4.033, 12.305], [4.557, 7.786, 9.545], [10.026, 8.776, 5.365], [5.055, 3.831, 6.1], [5.533, 3.642, 11.47], [8.129, 1.8, 10.398], [8.08, 2.36, 7.806], [4.51, 7.415, 11.117], [9.872, 5.435, 11.412], [9.392, 6.878, 12.027], [10.437, 7.407, 7.564], [6.084, 4.55, 14.467], [5.292, 5.45, 6.032], [2.692, 6.386, 6.383], [2.702, 1.002, 9.594], [8.342, 5.941, 8.992], [5.886, 6.749, 11.71], [9.715, 5.608, 9.797], [0.071, 2.704, 6.725], [8.96, 0.892, 5.748], [2.057, 4.533, 9.95], [0.728, 0.386, 12.007], [0.865, 5.349, 12.01], [9.393, 8.459, 11.626], [9.948, 10.167, 6.216], [8.339, 5.241, 7.551], [8.464, 3.611, 5.533], [7.256, 1.768, 9.033], [7.803, 8.802, 12.016], [10.389, 9.514, 12.374], [3.526, 6.399, 18.893], [4.161, 2.634, 6.718], [5.199, 0.071, 7.866], [8.218, 5.172, 5.932], [0.951, 0.298, 6.213], [2.693, 2.35, 6.046], [10.4, 7.28, 5.933], [2.547, 5.174, 7.476], [3.906, 0.121, 8.845], [9.996, 8.69, 10.101], [8.208, 7.57, 8.833], [5.4, 6.366, 7.399], [3.919, 6.022, 5.349], [6.625, 0.3, 8.574], [1.715, 1.569, 8.375], [3.477, 2.044, 10.606], [4.995, 1.237, 6.74], [9.597, 8.398, 8.564], [3.162, 4.442, 8.804], [3.12, 7.67, 7.277], [1.366, 6.71, 5.532], [5.874, 4.259, 9.998], [4.99, 1.526, 18.679], [1.832, 9.746, 24.646], [1.833, 6.249, 24.651], [5.5, 4.469, 19.061], [9.342, 4.47, 20.539], [1.831, 2.746, 24.647], [9.147, 0.911, 20.63], [5.361, 5.974, 20.994], [1.457, 2.798, 19.148], [2.896, 2.475, 20.501], [0.14, 2.848, 20.978], [10.477, 4.341, 18.758], [2.721, 2.662, 15.128], [4.238, 4.499, 22.637], [7.64, 2.31, 12.944], [9.487, 4.504, 22.636], [2.983, 7.997, 24.222], [2.117, 4.744, 20.024], [0.122, 9.87, 21.009], [9.491, 7.996, 22.638], [4.41, 1.874, 13.109], [2.98, 0.997, 24.22], [6.758, 0.999, 22.834], [9.7, 8.371, 16.947], [0.397, 9.747, 23.117], [5.648, 6.248, 23.122], [1.275, 6.086, 18.771], [4.031, 4.342, 20.491], [9.484, 1.003, 22.634], [1.512, 4.499, 22.832], [9.524, 9.751, 24.585], [9.522, 2.751, 24.587], [0.056, 6.243, 20.751], [9.525, 6.248, 24.593], [3.656, 8.721, 17.559], [6.265, 7.409, 18.905], [9.692, 8.175, 20.502], [6.683, 2.751, 19.196], [6.762, 4.5, 22.831], [4.966, 6.383, 16.171], [8.474, 3.662, 15.277], [8.733, 8.487, 18.678], [4.234, 0.998, 22.637], [7.084, 6.248, 24.65], [4.274, 9.749, 24.595], [10.153, 1.615, 11.96], [6.865, 9.474, 19.241], [8.229, 0.999, 24.219], [8.453, 8.652, 15.408], [4.274, 6.246, 24.59], [8.234, 7.998, 24.221], [1.517, 7.998, 22.831], [2.98, 4.496, 24.221], [7.081, 2.75, 24.648], [6.764, 7.997, 22.833], [5.644, 2.75, 23.121], [7.083, 9.747, 24.648], [8.941, 4.616, 17.086], [5.406, 2.711, 20.978], [5.645, 9.747, 23.122], [2.795, 9.992, 20.037], [8.158, 9.562, 20.827], [0.395, 2.749, 23.118], [7.656, 0.834, 19.138], [8.232, 4.499, 24.22], [1.509, 0.998, 22.83], [3.866, 2.07, 16.933], [0.397, 6.249, 23.121], [8.029, 2.731, 17.595], [4.153, 0.872, 20.502], [4.239, 8.004, 22.64], [4.271, 2.748, 24.589], [5.588, 2.556, 16.056], [6.081, 9.39, 14.184], [2.845, 3.498, 17.845], [3.706, 0.416, 15.463], [6.978, 2.841, 14.691], [7.966, 6.364, 20.734], [10.112, 6.36, 17.27], [3.736, 6.947, 17.32], [9.41, 1.574, 17.506], [2.154, 9.605, 18.291], [2.219, 6.518, 16.82], [0.965, 9.212, 16.839], [7.914, 4.758, 18.942], [8.099, 2.798, 20.666], [10.425, 2.646, 16.75], [7.136, 9.798, 15.532], [6.345, 8.155, 12.828], [7.511, 5.824, 16.376], [6.492, 9.638, 17.106], [6.599, 6.012, 19.741], [3.088, 1.339, 14.222], [9.272, 0.061, 16.856], [0.944, 8.079, 19.14], [5.562, 9.925, 20.732], [10.358, 1.308, 19.008], [2.292, 0.976, 17.963], [7.468, 0.912, 15.17], [4.75, 8.746, 12.09]]}, "structure_after_r2SCAN": {"cell_angstrom": [10.5, 10.5, 30.0], "elements": "O Si O Si O O O Si Si Si Si O O O O O O O Si O O O O O O O O Si Si O O O Si Si Si Si O O O O O Si O Si Si O O Si O O O Si Si Si O O Si O O O O O O O O O O Si Si O O Si O O O O Hf O Hf O Hf O O O O O O O Hf O O O O Hf O Hf Hf Hf Hf Hf O O O O O O O O Hf Hf O O O O O O O O Hf Hf O O Hf O Hf O O Hf O Hf O Hf O O Hf O Hf O Hf Hf O Hf O O O O O O Nb O O V V Nb O O O O O V V O O V V O O O O O O O", "tags": "1110001101110111100011001101110100101100111100011110000000010000010000011221121111111212211212212211222212111121112221121222222221121121221211221111111111111111111111111111", "positions_angstrom": [[7.007, 6.846, 13.848], [4.156, 2.843, 11.806], [6.146, 2.865, 9.216], [8.991, 2.382, 6.452], [5.299, 9.043, 7.352], [9.316, 6.219, 5.366], [1.842, 0.522, 13.215], [8.887, 2.354, 11.663], [4.609, 7.704, 7.934], [2.368, 5.123, 11.469], [6.797, 5.76, 15.067], [1.698, 0.173, 10.594], [9.418, 9.768, 7.714], [9.183, 3.965, 11.676], [7.142, 5.24, 9.832], [3.176, 6.536, 11.467], [4.528, 5.033, 9.52], [3.86, 3.095, 8.24], [1.38, 1.75, 6.811], [6.755, 5.609, 5.359], [3.113, 3.978, 12.326], [4.53, 7.785, 9.543], [10.026, 8.776, 5.365], [5.055, 3.831, 6.1], [5.52, 3.658, 11.474], [8.27, 1.713, 10.298], [8.08, 2.36, 7.806], [4.525, 7.377, 11.108], [9.908, 5.388, 11.381], [9.429, 6.829, 12.004], [10.437, 7.407, 7.564], [6.526, 4.369, 14.308], [5.292, 5.45, 6.032], [2.692, 6.386, 6.383], [2.704, 0.989, 9.576], [8.342, 5.941, 8.992], [5.912, 6.67, 11.604], [9.73, 5.604, 9.775], [0.071, 2.704, 6.725], [8.96, 0.892, 5.748], [2.074, 4.524, 9.963], [0.81, 0.288, 11.979], [0.886, 5.32, 12.021], [9.463, 8.401, 11.583], [9.948, 10.167, 6.216], [8.339, 5.241, 7.551], [8.464, 3.611, 5.533], [7.281, 1.742, 9.026], [7.867, 8.778, 11.836], [10.452, 9.435, 12.359], [4.012, 6.142, 18.593], [4.161, 2.634, 6.718], [5.199, 0.071, 7.866], [8.218, 5.172, 5.932], [0.951, 0.298, 6.213], [2.693, 2.35, 6.046], [10.4, 7.28, 5.933], [2.547, 5.174, 7.476], [3.906, 0.121, 8.845], [10.079, 8.635, 10.074], [8.208, 7.57, 8.833], [5.4, 6.366, 7.399], [3.919, 6.022, 5.349], [6.625, 0.3, 8.574], [1.715, 1.569, 8.375], [3.439, 2.074, 10.56], [4.995, 1.237, 6.74], [9.597, 8.398, 8.564], [3.162, 4.442, 8.804], [3.12, 7.67, 7.277], [1.366, 6.71, 5.532], [5.883, 4.25, 10.005], [5.45, 1.237, 18.383], [2.329, 9.457, 24.312], [2.33, 5.959, 24.316], [6.011, 4.198, 18.734], [9.816, 4.191, 20.2], [2.327, 2.456, 24.312], [9.613, 0.623, 20.3], [5.832, 5.693, 20.661], [1.919, 2.498, 18.903], [3.381, 2.189, 20.234], [0.623, 2.555, 20.652], [10.973, 4.042, 18.42], [2.969, 2.452, 15.041], [4.734, 4.209, 22.302], [7.728, 2.143, 12.771], [9.984, 4.214, 22.301], [3.48, 7.708, 23.887], [2.598, 4.477, 19.769], [0.618, 9.608, 20.647], [9.987, 7.707, 22.303], [4.469, 1.733, 12.942], [3.476, 0.707, 23.884], [7.255, 0.71, 22.499], [10.111, 8.081, 16.59], [0.894, 9.457, 22.782], [6.145, 5.958, 22.786], [1.795, 5.787, 18.467], [4.517, 4.051, 20.165], [9.98, 0.713, 22.3], [2.009, 4.209, 22.498], [10.02, 9.461, 24.25], [10.018, 2.461, 24.252], [0.524, 5.942, 20.403], [10.022, 5.959, 24.258], [4.104, 8.496, 17.26], [6.747, 7.13, 18.591], [10.212, 7.89, 20.177], [7.151, 2.445, 18.859], [7.259, 4.21, 22.496], [5.487, 6.214, 15.949], [8.967, 3.49, 14.973], [9.243, 8.182, 18.362], [4.73, 0.708, 22.302], [7.581, 5.958, 24.315], [4.771, 9.46, 24.26], [10.276, 1.545, 11.908], [7.353, 9.166, 18.968], [8.726, 0.709, 23.884], [8.823, 8.422, 15.069], [4.771, 5.956, 24.255], [8.73, 7.708, 23.886], [2.014, 7.708, 22.496], [3.476, 4.206, 23.886], [7.578, 2.461, 24.313], [7.261, 7.707, 22.498], [6.141, 2.46, 22.786], [7.58, 9.457, 24.313], [9.447, 4.4, 16.774], [5.905, 2.424, 20.639], [6.142, 9.458, 22.787], [3.296, 9.674, 19.764], [8.658, 9.263, 20.519], [0.891, 2.459, 22.783], [8.121, 0.539, 18.819], [8.728, 4.209, 23.886], [2.005, 0.708, 22.495], [4.277, 1.811, 16.718], [0.893, 5.96, 22.786], [8.495, 2.472, 17.239], [4.629, 0.582, 20.199], [4.736, 7.714, 22.305], [4.768, 2.458, 24.254], [5.985, 2.371, 15.883], [6.356, 9.226, 14.097], [3.331, 3.267, 17.647], [4.026, 0.207, 15.252], [7.398, 2.659, 14.577], [8.433, 6.05, 20.427], [10.632, 6.103, 16.955], [4.204, 6.726, 17.032], [9.851, 1.287, 17.14], [2.598, 9.312, 18.044], [2.707, 6.257, 16.507], [1.379, 8.934, 16.614], [8.42, 4.509, 18.594], [8.585, 2.52, 20.308], [10.875, 2.292, 16.34], [7.56, 9.602, 15.312], [6.488, 8.049, 12.699], [8.072, 5.703, 16.061], [6.94, 9.401, 16.877], [7.075, 5.724, 19.418], [3.254, 1.138, 14.101], [9.676, -0.255, 16.536], [1.498, 7.767, 18.898], [6.053, 9.646, 20.428], [10.778, 1.064, 18.655], [2.718, 0.721, 17.759], [7.908, 0.728, 14.968], [4.829, 8.665, 12.102]]}, "run_times": ["melt and quench of 2 cells with the learned potential PET-MAD, 64 runs (172 atoms): 3,737 to 7,446 s each on 4 vCPUs (AMD EPYC, Intel Xeon).", "r²SCAN relaxation, 128 runs (172 atoms): 113 to 1,363 s each on 16 vCPUs (AMD EPYC, Intel Xeon).", "HSE06 single point, 4 runs (172 atoms): 660 to 1,230 s each on 16 vCPUs (AMD EPYC, Intel Xeon)."]}